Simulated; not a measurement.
{"material": "R-3m Bi(0001) on Pm-3m BaMoO₃(110)", "family": "joints between two conductors", "design": {"substrate": "BaMoO3", "film": "Bi", "fit": 1}, "method": "One abrupt interface between two stoichiometric slabs in vacuum, at 0 K, with the film strained to the substrate. Indices are on the axes of each space group's standard setting. Each crystal was relaxed beforehand in r²SCAN+rVV10 in VASP. The learned potential PET-MAD ranked its faces and endings, and with D3 chose the arrangement, and but for magnetic metals and some other magnets set the film's thinning and inner displacements and each slab's far face, which DFT holds as they are. r²SCAN+rVV10 in our DFT code (PAW, 480 eV, dipole correction) relaxed up to 6 Å on each side of the interface, and the same atoms of each slab alone, for up to three pairs of endings. The values are those of the pair with the highest work of separation less the cost of its two cuts, which is the potential's less what the bare slabs gain in DFT.", "check_against_measurements": {"summary": "The works were compared with published values for 30 pairs. The 6 pairs of solid elements, whose values rest on estimated surface energies, were 0.27 J/m² off (root mean square), but the 24 of a metal on a carbide, nitride or boride, mostly measured as liquid drops and then raised by 28% (the median by which the solid metals' calculated surface energies exceed their liquids' measured surface tensions), were 1.3 J/m² too high on average, and their differences hardly beat predicting none (1.15 against 1.26 J/m²). The work functions of 41 faces, nearly all of elements, were 0.31 eV off, and 0.11 eV too low on average. Works between other compounds, and the distance, are unchecked. About a fifth of the library was added after this comparison: most of its magnets, ordered alloys and semimetals, every crystal of over 24 atoms, and those with Pr, Nd or a noble gas.", "properties": {"work of separation": {"bar": "missed, with an error in a change of 1.18 J/m², against a bar of 0.45 and 1.44 for predicting no change", "least_change_taken_as_resolved": "1.45 J/m²"}, "contact potential": {"bar": "missed, with an error in a change of 0.41 eV, against a bar of 0.30 and 0.82 for predicting no change", "least_change_taken_as_resolved": "0.45 eV"}}}, "warnings": ["Nothing tests how far the two crystals would react in time, or whether this interface could be grown. Other faces, endings or oxygen contents can give very different values."], "caution": "Some of these results are doubtful; see the notes after them.", "substrate": {"formula": "BaMoO3", "space_group": "Pm-3m", "lattice_lengths_A": [4.03, 4.03, 4.03], "face": "(110)", "cells_in_the_ending": 1, "outer_planes_before_relaxing": "O, BaMoO at 1.4 Å, O₂ at 2.8 Å (the cut goes through a plane of O₂, and leaves it partly filled, with O)", "on_the_relaxed_bare_face": "each element's outermost atom lies at a depth of 0.0 Å for O, 1.1 Å for Ba and 1.3 Å for Mo", "bare_work_function_eV": 3.46}, "film": {"formula": "Bi", "space_group": "R-3m", "lattice_lengths_A": [4.524, 4.524, 12.052], "face": "(0001)", "cells_in_the_ending": 1, "outer_planes_before_relaxing": "Bi, Bi at 1.6 Å", "note": "The lattice lengths are the unstrained crystal's, and the bare levels the strained film's.", "bare_work_function_eV": 4.28}, "fit": "5 cells of Bi(0001) on 4 of BaMoO₃(110), with [10-10] along [001], in 91.9 Å² and 130 atoms; the film is strained by +2.9% and +0.8% in the plane and −2.3% along its normal", "values": {"work_of_separation_J_per_m2": 0.46, "shortest_distance_across_A": 3.09, "contact_potential_eV": 0.82}, "standard_errors": {}, "definitions": {"work_of_separation_J_per_m2": "The energy to part the interface into two relaxed slabs, with the film still strained.", "shortest_distance_across_A": "The shortest distance between an atom of the substrate and one of the film.", "contact_potential_eV": "The film's work function less the substrate's, on the bare faces that join."}, "search": ["the learned potential PET-MAD, with D3's dispersion, relaxed 32 placings, and has a work of separation of 0.45 J/m² for this one", "BaMoO₃ ends, before relaxing and in one cell of its face, in O, BaMoO at 1.4 Å, O₂ at 2.8 Å (the cut goes through a plane of O₂, and leaves it partly filled, with O)", "Bi ends, before relaxing and in one cell of its face, in Bi, Bi at 1.6 Å"], "other_endings": [], "bonding": "shortest distance across 3.09 Å (Bi–O, the film's atom first); contacts within 1.17 times their covalent radii and 0.7 Å of both atoms' shortest: Bi–Ba 3.3 per nm² at 3.61–3.75 Å", "structure": {"cell_A": [[-8.06, 0.0, 0.0], [-4.03, -11.398, 0.0], [0.0, 0.0, 40.32]], "symbols": "O Ba Mo O O O Ba Mo O O O Ba Mo O O O Ba Mo O O O Ba Mo O O O Ba Mo O O O Ba Mo O O O Ba Mo O O O Ba Mo O O O Ba Mo O O O Ba Mo O O O Ba Mo O O O Ba Mo O O O Ba Mo O O O Ba Mo O O O Ba Mo O O O Ba Mo O O O Ba Mo O O O Ba Mo O O O Ba Mo O O Bi Bi Bi Bi Bi Bi Bi Bi Bi Bi Bi Bi Bi Bi Bi Bi Bi Bi Bi Bi Bi Bi Bi Bi Bi Bi Bi Bi Bi Bi", "substrate_atoms": 100, "positions_from_the_learned_potential_A": [[-6.04, -1.46, 7.21], [-8.06, -5.64, 8.44], [-6.05, -2.67, 8.5], [-8.06, -2.84, 8.54], [-6.04, -4.32, 9.88], [-6.04, -1.5, 10.03], [-8.06, -2.88, 11.38], [-6.05, -5.7, 11.36], [-8.06, -5.7, 11.34], [-6.04, -1.42, 12.79], [-6.04, -4.27, 12.79], [-8.06, -5.7, 14.22], [-6.04, -2.85, 14.22], [-8.06, -2.85, 14.22], [-6.04, -4.27, 15.66], [-6.04, -1.41, 15.62], [-8.06, -2.88, 17.06], [-6.04, -5.7, 17.07], [-8.06, -5.7, 17.08], [-6.06, -1.5, 18.39], [-6.05, -4.33, 18.56], [-8.06, -5.63, 20.0], [-6.03, -2.69, 19.91], [-8.06, -2.84, 19.89], [-6.01, -1.49, 21.21], [-2.01, -1.46, 7.21], [-4.03, -5.64, 8.44], [-2.02, -2.67, 8.5], [-4.03, -2.84, 8.54], [-2.01, -4.32, 9.88], [-2.01, -1.5, 10.03], [-4.03, -2.88, 11.38], [-2.02, -5.7, 11.36], [-4.03, -5.7, 11.34], [-2.02, -1.42, 12.79], [-2.02, -4.27, 12.79], [-4.03, -5.7, 14.22], [-2.02, -2.85, 14.22], [-4.03, -2.85, 14.22], [-2.01, -4.27, 15.66], [-2.01, -1.41, 15.62], [-4.03, -2.88, 17.05], [-10.07, -5.7, 17.07], [-4.03, -5.7, 17.09], [-1.99, -1.51, 18.37], [-2.01, -4.33, 18.56], [-4.03, -5.64, 20.04], [-2.02, -2.69, 19.9], [-4.02, -2.84, 19.83], [-2.05, -1.45, 21.16], [-6.04, -7.16, 7.21], [-8.06, -11.34, 8.44], [-6.05, -8.37, 8.5], [-8.06, -8.53, 8.54], [-6.04, -10.01, 9.88], [-6.04, -7.2, 10.03], [-8.06, -8.58, 11.38], [-6.05, -11.39, 11.36], [-8.06, -11.4, 11.34], [-6.04, -7.12, 12.79], [-6.04, -9.97, 12.79], [-4.03, 0.0, 14.22], [-6.04, -8.55, 14.22], [-8.06, -8.55, 14.22], [-6.04, -9.97, 15.66], [-6.04, -7.11, 15.62], [-8.06, -8.58, 17.05], [-6.04, -11.4, 17.08], [-4.03, -0.0, 17.08], [-6.05, -7.21, 18.38], [-6.04, -10.03, 18.57], [-8.06, -11.34, 19.98], [-6.05, -8.39, 19.91], [-8.05, -8.54, 19.89], [-6.02, -7.15, 21.18], [-10.07, -7.16, 7.21], [-4.03, -11.34, 8.44], [-10.08, -8.37, 8.5], [-4.03, -8.53, 8.54], [-10.07, -10.01, 9.88], [-10.07, -7.2, 10.03], [-4.03, -8.58, 11.38], [-10.08, -11.39, 11.36], [-4.03, -11.4, 11.34], [-10.07, -7.12, 12.79], [-10.07, -9.97, 12.79], [0.0, 0.0, 14.22], [-10.07, -8.55, 14.22], [-4.03, -8.55, 14.22], [-10.07, -9.97, 15.66], [-10.07, -7.11, 15.62], [-4.03, -8.58, 17.06], [-10.08, -11.4, 17.08], [-12.09, -11.4, 17.08], [-10.06, -7.21, 18.38], [-10.07, -10.03, 18.56], [-4.03, -11.31, 20.11], [-10.06, -8.39, 19.91], [-4.03, -8.54, 19.84], [-10.1, -7.17, 21.18], [-9.38, -3.96, 33.11], [-2.68, -6.23, 31.55], [-8.09, -6.25, 29.04], [-9.45, -3.97, 27.48], [-6.75, -8.51, 25.08], [-8.14, -6.21, 23.61], [-5.35, -6.23, 33.11], [-6.71, -8.51, 31.55], [-4.06, -8.53, 29.04], [-5.42, -6.24, 27.5], [-10.81, -10.81, 25.11], [-4.13, -8.65, 23.45], [-5.35, -10.79, 33.11], [-2.68, -1.67, 31.55], [-8.09, -1.69, 29.04], [-5.42, -10.81, 27.5], [-6.73, -3.94, 25.08], [-8.14, -1.69, 23.58], [-9.38, -8.51, 33.11], [-10.74, -10.79, 31.55], [-8.09, -10.81, 29.04], [-9.45, -8.52, 27.5], [-2.78, -1.69, 25.01], [-8.15, -10.72, 23.55], [-5.35, -1.68, 33.11], [-6.71, -3.95, 31.55], [-4.06, -3.97, 29.04], [-5.42, -1.69, 27.5], [-2.81, -6.29, 24.99], [-4.1, -3.97, 23.43]], "relaxed_positions_A": [[-6.04, -1.46, 7.21], [-8.06, -5.64, 8.44], [-6.05, -2.67, 8.5], [-8.06, -2.84, 8.54], [-6.04, -4.32, 9.88], [-6.04, -1.5, 10.03], [-8.06, -2.88, 11.38], [-6.05, -5.7, 11.36], [-8.06, -5.7, 11.34], [-6.04, -1.42, 12.79], [-6.04, -4.27, 12.79], [-8.06, -5.7, 14.22], [-6.04, -2.85, 14.22], [-8.06, -2.85, 14.22], [-6.04, -4.24, 15.66], [-6.05, -1.39, 15.61], [-8.06, -2.82, 17.07], [-6.04, -5.65, 17.09], [-8.06, -5.66, 17.09], [-6.06, -1.49, 18.36], [-6.05, -4.29, 18.56], [-8.06, -5.63, 20.03], [-6.03, -2.7, 19.92], [-8.06, -2.82, 19.93], [-6.01, -1.42, 21.18], [-2.01, -1.46, 7.21], [-4.03, -5.64, 8.44], [-2.02, -2.67, 8.5], [-4.03, -2.84, 8.54], [-2.01, -4.32, 9.88], [-2.01, -1.5, 10.03], [-4.03, -2.88, 11.38], [-2.02, -5.7, 11.36], [-4.03, -5.7, 11.34], [-2.02, -1.42, 12.79], [-2.02, -4.27, 12.79], [-4.03, -5.7, 14.22], [-2.02, -2.85, 14.22], [-4.03, -2.85, 14.22], [-2.01, -4.24, 15.66], [-2.01, -1.39, 15.6], [-4.03, -2.82, 17.06], [-10.07, -5.64, 17.09], [-4.03, -5.66, 17.1], [-2.0, -1.49, 18.35], [-2.01, -4.29, 18.56], [-4.02, -5.64, 20.07], [-2.02, -2.7, 19.92], [-4.03, -2.82, 19.86], [-2.05, -1.41, 21.16], [-6.04, -7.16, 7.21], [-8.06, -11.34, 8.44], [-6.05, -8.37, 8.5], [-8.06, -8.53, 8.54], [-6.04, -10.01, 9.88], [-6.04, -7.2, 10.03], [-8.06, -8.58, 11.38], [-6.05, -11.39, 11.36], [-8.06, -11.4, 11.34], [-6.04, -7.12, 12.79], [-6.04, -9.97, 12.79], [-4.03, 0.0, 14.22], [-6.04, -8.55, 14.22], [-8.06, -8.55, 14.22], [-6.04, -9.94, 15.67], [-6.04, -7.09, 15.6], [-8.06, -8.52, 17.06], [-6.04, -11.34, 17.1], [-4.03, 0.04, 17.09], [-6.05, -7.19, 18.36], [-6.04, -9.99, 18.57], [-8.06, -11.35, 20.01], [-6.04, -8.39, 19.92], [-8.05, -8.52, 19.91], [-6.03, -7.1, 21.16], [-10.07, -7.16, 7.21], [-4.03, -11.34, 8.44], [-10.08, -8.37, 8.5], [-4.03, -8.53, 8.54], [-10.07, -10.01, 9.88], [-10.07, -7.2, 10.03], [-4.03, -8.58, 11.38], [-10.08, -11.39, 11.36], [-4.03, -11.4, 11.34], [-10.07, -7.12, 12.79], [-10.07, -9.97, 12.79], [0.0, 0.0, 14.22], [-10.07, -8.55, 14.22], [-4.03, -8.55, 14.22], [-10.07, -9.94, 15.67], [-10.07, -7.09, 15.6], [-4.03, -8.52, 17.07], [-10.08, -11.34, 17.09], [-12.09, -11.36, 17.09], [-10.06, -7.19, 18.36], [-10.07, -9.99, 18.56], [-4.02, -11.32, 20.12], [-10.06, -8.4, 19.92], [-4.03, -8.51, 19.87], [-10.1, -7.13, 21.17], [-9.43, -3.95, 33.09], [-2.73, -6.23, 31.53], [-8.14, -6.24, 29.02], [-9.49, -3.97, 27.44], [-6.76, -8.52, 25.11], [-8.16, -6.23, 23.6], [-5.4, -6.23, 33.09], [-6.76, -8.51, 31.53], [-4.11, -8.52, 29.02], [-5.46, -6.23, 27.46], [-10.86, -10.81, 25.11], [-4.15, -8.63, 23.41], [-5.4, -10.79, 33.09], [-2.73, -1.67, 31.53], [-8.14, -1.68, 29.02], [-5.46, -10.8, 27.46], [-6.75, -3.96, 25.1], [-8.16, -1.72, 23.54], [-9.43, -8.51, 33.09], [-10.79, -10.79, 31.53], [-8.14, -10.8, 29.02], [-9.49, -8.52, 27.45], [-2.78, -1.68, 25.05], [-8.18, -10.72, 23.56], [-5.4, -1.67, 33.09], [-6.76, -3.95, 31.53], [-4.11, -3.96, 29.02], [-5.46, -1.69, 27.46], [-2.84, -6.27, 25.0], [-4.1, -3.93, 23.4]], "largest_force_eV_per_A": 0.045}, "notes_on_the_results": {"warnings": ["Bi has few states at its Fermi level, which its faces, strain or doping can therefore move, and it's calculated without spin–orbit coupling."]}, "run_times": ["structure search with the learned potential PET-MAD and D3 (130 atoms): 257 s on 16 vCPUs (AMD EPYC).", "r²SCAN+rVV10 relaxation of a slab in our DFT code, 3 runs (30 to 130 atoms): 26 to 199 s each on 16 vCPUs (AMD EPYC, Intel Xeon).", "r²SCAN+rVV10 single point of a slab in our DFT code (130 atoms): 167 s on 60 vCPUs (AMD EPYC).", "r²SCAN+rVV10 single point of a slab in our DFT code, 2 runs (30 to 100 atoms): 43 to 87 s each on 16 vCPUs (AMD EPYC, Intel Xeon)."]}